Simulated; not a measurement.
{"formula": "BaB6", "space_group": "Pm-3m", "property": "Bader charges", "method": {"name": "r²SCAN, with Bader's analysis of the density", "program": "our DFT code", "known_error": "In our tests on over 100 crystals, our DFT code's and VASP's mean charges of an element differed by 0.01 e in the median, and by about 0.3 e at most, in perchlorates, where our DFT code's match a calculation with all the electrons."}, "notes": ["A Bader charge is not an oxidation state: in a salt it's usually smaller, and in an alloy it also counts how the atoms share the space.", "Our own script averages the atoms' charges, and gives any maximum of the density on a bond between two like atoms of a non-metal or metalloid to those atoms.", "Electrons between the atoms, as in an electride, count as an atom's unless the density has a maximum there."], "caution": "The crystal's structure or ground state is in some doubt; see the notes after the results.", "values": {"mean_charges_e": {"Ba": 1.44, "B": -0.24}, "mean_basin_volumes_Å3": {"Ba": 21.9, "B": 9.3}}, "structure": {"cell": {"a": 4.268}, "sites": [["Ba", "1a", 0, 0, 0], ["B", "6f", 0.2058, 0.5, 0.5]], "relaxed_in": "r²SCAN", "starting_structure": "a measured one from the Crystallography Open Database"}, "ground_state": {"method": "r²SCAN", "program": "our DFT code", "energy_above_hull_meV_per_atom": 0, "magnetic_order": "none"}, "notes_on_the_results": {"notes": ["The remaining notes are on the crystal's structure and ground state.", "The ground state's bands, in r²SCAN, touch or overlap only slightly, and that functional can close a real gap."]}, "run_times": {"this_property": ["Our DFT code, r²SCAN single point with Bader charges (7 atoms, 500 k-points): 3 s on 4 vCPUs (AMD EPYC)."]}}